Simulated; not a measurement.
{"formula": "Ca4S3Cl2", "space_group": "C2/m", "property": "orbital make-up of the electronic states", "method": {"name": "r²SCAN+rVV10, with Löwdin's projections of the states", "program": "our DFT code", "known_error": "In our tests on 61 crystals, our DFT code and VASP agreed within 0.05 eV on a centre and 1 point on a share nine times in ten, but another choice of orbitals often changes a share by 10 to 60% of itself, and typically moves a centre by 0.1 eV, or by 0.3 for an early metal's d and 0.7 for a metal's p."}, "notes": ["Our DFT code projects the states on free atoms' orbitals, made orthogonal by Löwdin's method, and our own script averages over energy, so counts and shares are approximate.", "A shell's centre is the mean energy of the middle 80% of its filled states, over all its element's atoms, and its marks are the means around their 10% and 90% points. Its count includes its share of the bonds, so a formally empty shell has one too.", "Energies are from the valence-band top, and states are counted down to −17 eV. A shell may have gaps between its marks, so its centre is a mean and needn't be a level. Weight in a distant band can pull a mark far out, and the centre too.", "The shares of the highest filled and the lowest empty state are means over any states that are degenerate with them. Those within 0.3 eV can differ, since a flatter band nearby can outweigh that state.", "The rest of the states lies in shells that aren't named, such as most elements' outer s, or in no orbital, as between the atoms. Most metals' empty p shells aren't projected on, so their neighbours' counts and shares take in part of that weight.", "The empty d shell of Ca is projected on for the shares, and not for the counts.", "The d shell of Ca is wide enough to take in part of the neighbours' states, so its weight in the filled states can be too high.", "The remaining notes are on the crystal's structure and ground state.", "The gap in r²SCAN+rVV10 is typically 20 to 30% too narrow, by our tests."], "structure": {"cell": {"a": 13.393, "b": 3.996, "c": 10.035, "beta": 121.57}, "sites": [["Ca", "4i", 0.2164, 0, 0.2911], ["Ca", "4i", 0.4005, 0, 0.1012], ["S", "2a", 0, 0, 0], ["S", "4i", 0.1954, 0, 0.8038], ["Cl", "4i", 0.3816, 0, 0.6134]], "relaxed_in": "r²SCAN+rVV10", "starting_structure": "a calculated one from the Alexandria database"}, "values": {"filled_shells": {"S 3p": {"electrons_per_atom": 5.4, "centre_eV": -0.98, "lower_mark_eV": -1.9, "upper_mark_eV": -0.3}, "Cl 3p": {"electrons_per_atom": 5.8, "centre_eV": -3.19, "lower_mark_eV": -3.8, "upper_mark_eV": -2.4}}, "shares_within_0.3_eV_of_the_valence_band_top_percent": {"S 3p": 85, "Ca 3d": 10, "Cl 3p": 3, "the rest": 2}, "shares_within_0.3_eV_of_the_conduction_band_bottom_percent": {"Ca 3d": 90, "Cl 3p": 1, "S 3p": 1, "the rest": 7}, "shares_of_the_highest_filled_state_percent": {"S 3p": 90, "Ca 3d": 6, "Cl 3p": 3, "the rest": 1}, "shares_of_the_lowest_empty_state_percent": {"Ca 3d": 91, "Cl 3p": 1, "the rest": 8}}, "ground_state": {"method": "r²SCAN+rVV10", "program": "our DFT code", "energy_above_hull_meV_per_atom": 54, "magnetic_order": "none"}, "run_times": {"this_property": ["Our DFT code, r²SCAN+rVV10 single point with density of states, 2 runs (9 atoms, 7×7×7 k-mesh, 15×15×15 k-mesh for the density of states): 81 to 89 s each on 16 vCPUs (Intel Xeon).", "Of these, the runs added for the analysis of the shells (methods run: r²SCAN+rVV10) used 22 vCPU-minutes.", "Of these, the runs added for the analysis of the band edges (methods run: r²SCAN+rVV10) used 24 vCPU-minutes.", "A calculation may also rest on runs that weren't added for it."]}}